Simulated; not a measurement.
{"formula": "PdGa", "space_group": "P2_13", "property": "relaxed structure and ground state", "method": {"name": "r²SCAN+D4", "program": "dft", "in_general": "The crystal is relaxed with density functional theory in a plane-wave PAW code, using r²SCAN+D4, with spin. That is r²SCAN, a meta-GGA functional, with the D4 correction for dispersion forces. DFT starts from a learned potential's guess (PET-MAD or PET-OMat) where that lies near the starting structure, and from the starting structure too where the guess goes far. A few collinear magnetic orders are tried wherever a moment survives, and the relaxation keeps the starting symmetry unless such an order lowers it. All this is at 0 K, for perfectly ordered crystals, without zero-point energy, spin–orbit coupling or a Hubbard U. D4 adds an attraction between pairs of atoms, whose strength goes by their elements, their numbers of neighbours and their estimated charges, and a term for triples. For many elements the pairs' strength can change abruptly with the number of neighbours, which put steps of up to 40 meV per atom in the energies of their measured crystals as we scaled the cells. Such steps turned up with Be, Na, Mg, K, Ca, Cr, Mn, Fe, Co, Ni, Rb, Sr, Tc, Ru, Pd, In, Sn, Cs, Ba, Eu, Re, Os, Tl and Pb, though seldom with some of them. Smaller ones, of up to about 7 meV per atom, also turned up with some of the other elements, most often Mo and W."}, "notes": ["The dispersion term of r²SCAN+D4 can change abruptly with an atom's number of neighbours. As we scaled measured crystals' cells, this put steps of up to 23 meV per atom in the energies of some with Pd. We didn't check this crystal or its elements' references for such a step. One could make its cell and energy wrong."], "structure": {"cell": {"a": 4.887}, "sites": [["Pd", "4a", 0.3574, 0.3574, 0.3574], ["Ga", "4a", 0.6569, 0.6569, 0.6569]], "relaxed_in": "r²SCAN+D4", "starting_structure": "a measured one from the Crystallography Open Database", "before_relaxation": {"space_group": "P2_13", "cell": {"a": 4.897}, "sites": [["Pd", "4a", 0.3576, 0.3576, 0.3576], ["Ga", "4a", 0.657, 0.657, 0.657]]}}, "values": {"volume_Å3_per_atom": 14.59, "density_g_per_cm3": 10.03, "formation_energy_eV_per_atom": -0.676, "band_gap_eV": 0.0, "magnetic_order": "none"}, "measured": ["Measured at 295 K: a = 4.897 Å (Armbrüster et al., Zeitschrift für Kristallographie - New Crystal Structures 225, 617, 2010; COD 8103055). The relaxed volume is 0.6% smaller. In the measured cell, the relaxed fractional coordinates put every atom within 0.01 Å of its measured place."], "notes_on_the_results": {"notes": ["Relaxed PdGa: space group P2_13, 8 atoms in the primitive cell, 14.59 Å³ per atom, 10.03 g/cm³", "Neighbours: Pd has 7 Ga (1 at 2.54, 3 at 2.57 and 3 at 2.70 Å) and 6 Pd at 3.00 Å. Ga has 7 Pd (1 at 2.54, 3 at 2.57 and 3 at 2.70 Å) and 6 Ga at 3.02 Å.", "Formation energy: −0.676 eV per atom, from fcc Pd (space group Fm-3m, ferromagnetic in r²SCAN+D4, unlike the real metal; the moments lower it by about 10 meV per atom) and α-Ga (space group Cmce).", "Magnetism: no moments. No lower state came from starting with parallel spins.", "Band gap (r²SCAN+D4): none, so it is a metal. Its electrons could fill whole bands, but these overlap the next by at least 1.59 eV. The density of states at the Fermi level, averaged over about 0.1 eV, is 0.26 per eV per atom."]}, "run_times": {"this_calculation": ["r²SCAN+D4 single point, 5 runs (8 atoms): from 5 s (250 k-points, light settings) to 24 s (250 k-points, spin-polarised, light settings) on 4 vCPUs (AMD EPYC), summing to 68 s.", "r²SCAN+D4 relaxation (8 atoms, 432 k-points, 6 steps): 61 s on 4 vCPUs (AMD EPYC).", "r²SCAN+D4 single point with band energies (8 atoms, 432 k-points, bands at 121 k-points): 17 s on 4 vCPUs (AMD EPYC).", "Together these used 9.7 vCPU-minutes."]}}